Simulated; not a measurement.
{"formula": "Ga5As3Se3", "space_group": "Pmm2", "property": "point defect", "of": {"defect": "C on As's site", "site": ["As", "1c", 0.5, 0, 0.2541]}, "method": {"name": "r²SCAN+rVV10 supercell at one k-point, searched from several starting structures in PBEsol, corrected for its size, and set against HSE06's band edges", "program": "VASP 6.6.1, with our DFT code for the band edges and the permittivity, and pydefect 0.10.1 for the correction", "known_error": "Twenty-four acceptors' levels were 0.26 eV from measured ones on average, and mostly too deep; formation energies were 0.5 eV off for Schottky and Frenkel pairs, nearly all in halides, and a like calculation of neutral oxygen vacancies was 0.8 eV off."}, "notes": ["Only the nearest neighbours are listed, so longer bonds may be left out."], "caution": "Some of these results are doubtful; see the notes after them.", "values": {"host_band_gap_eV": 1.47, "stable_charges": [0, -1], "transition_levels": [{"charges": "0/-1", "above_valence_band_eV": 0.08, "below_conduction_band_eV": 1.39, "kind": "shallow acceptor"}], "formation_energy_with_fermi_level_at_valence_band_top_eV": {"0": 2.19, "-1": 2.27}, "formation_energy_with_fermi_level_in_mid_gap_eV": 1.54, "growth_for_these_energies": {"favours_the_defect": "most", "chemical_potentials_from_elements_at_0_K_eV": {"C": 0.0, "As": -0.29}, "in_equilibrium_with": ["the phases into which the crystal would decompose, in its place", "elemental C", "solid GaAs from the Materials Project", "solid Ga₂Se₃ from the Materials Project", "solid GaSe from the Materials Project"]}}, "structure": {"cell": {"a": 3.932, "b": 11.768, "c": 5.62}, "sites": [["Ga", "1a", 0, 0, 0], ["Ga", "2g", 0, 0.3419, 0.0079], ["Ga", "2h", 0.5, 0.1695, 0.5033], ["As", "1c", 0.5, 0, 0.2541], ["As", "2g", 0, 0.1718, 0.7573], ["Se", "1b", 0, 0.5, 0.7553], ["Se", "2h", 0.5, 0.3454, 0.2768]], "relaxed_in": "r²SCAN+rVV10", "starting_structure": "a calculated one, made by putting other elements into a structure from the Materials Project or the Crystallography Open Database and relaxing it with the learned potential PET-OMat"}, "ground_state": {"method": "r²SCAN+rVV10", "program": "our DFT code", "energy_above_hull_meV_per_atom": 7, "magnetic_order": "none"}, "notes_on_the_results": {"notes": ["Charges from +1 to −1 were calculated, in a supercell of 55 atoms whose images lie 9.7 Å apart. There, at one mean-value k-point, away from Γ, VASP relaxed nine defect structures with PBEsol, and then, with r²SCAN+rVV10, the best at each charge that the defect held. A relaxation stops, often at its first step in the second functional, once it is predicted to gain under 4 meV more in the first or 8 meV in the second, and that gain is counted. One that runs out of steps may have up to 50 meV left. The size correction (after Kumagai and Oba) uses a static permittivity of 11.1 to 12.8 by axis. Of two sites it is on the one that is lowest at a charge of −1, by 0.08 eV in PBEsol. Its other charges were started only there, and on another site its levels may differ.", "Aligned by the mean electrostatic potential, HSE06's valence-band top lies 0.28 eV below r²SCAN+rVV10's, and its conduction-band bottom 0.26 eV above r²SCAN+rVV10's, whose gap is 0.93 eV with the supercell's settings. Unless it is said below, a deep level stays put while those edges move, so its depth changes by that edge's shift.", "The level (0/−1) is shallow: no deeper state of its hole was found by a search that began in PBEsol, and a hydrogen-like model with a calculated band mass of 0.79 free-electron masses binds it by roughly 0.079 eV.", "At a charge of −1, it has 4 Ga at 2.02 Å, where As had 4 Ga at 2.43 Å.", "These energies put the crystal 7 meV per atom above its competing phases of other formulas, which is within the functional's error, so it is taken as level with them, which narrows the chemical potentials' range or fixes them.", "The remaining notes are on the crystal's structure and ground state.", "At its size, the gap in r²SCAN+rVV10 is typically 20 to 40% too narrow, by our tests, and can be under half the real one."]}, "run_times": {"this_property": ["Our DFT code, r²SCAN single point, 2 runs (11 atoms): 19 s (32 k-points) and 36 s (140 k-points) on 4 vCPUs (AMD EPYC).", "Our DFT code, r²SCAN single point with band energies (11 atoms, 100 k-points, bands at 118 k-points): 21 s on 16 vCPUs (AMD EPYC).", "Our DFT code, r²SCAN single point with band energies (11 atoms, 100 k-points, bands at 26 k-points): 25 s on 4 vCPUs (AMD EPYC).", "Our DFT code, HSE06 single point with band energies (11 atoms, 64 k-points, bands at 1 k-point): 3.2 min on 16 vCPUs (Intel Xeon).", "Our DFT code, r²SCAN single point with band energies (11 atoms, 72 k-points, bands at 4 k-points): 24 s on 4 vCPUs (Intel Xeon).", "Our DFT code, r²SCAN DFPT Γ-point phonons, permittivity and Born charges with their ground state (11 atoms, 100 k-points, further k-points of its own for the field's response): 3.0 min on 16 vCPUs (Intel Xeon).", "pydefect, finite-size charge corrections, 8 runs: 2 s each on 4 vCPUs, summing to 16 s.", "Its runs, timed or not, include those on the perfect crystal, and any on an element, but not those behind its hull of competing phases."]}}